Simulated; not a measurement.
{"formula": "CuSc2NpO8", "space_group": "C2/m", "property": "Bader charges", "method": {"name": "r²SCAN+U (U = 3 eV on Cu), with Bader's analysis of the density", "program": "our DFT code", "known_error": "In our tests on over 100 crystals, our DFT code's and VASP's mean charges of an element differed by 0.01 e in the median, and by about 0.3 e at most, in perchlorates, where our DFT code's match a calculation with all the electrons."}, "notes": ["Sites are numbered by element in the order of the structure's list, and are given only where an element's atoms differ by 0.05 e or more.", "A Bader charge is not an oxidation state: in a salt it's usually smaller, and in an alloy it also counts how the atoms share the space.", "Our own script averages the atoms' charges, and gives any maximum of the density on a bond between two like atoms of a non-metal or metalloid to those atoms.", "The values leave out spin–orbit coupling.", "The remaining notes are on the crystal's structure and ground state.", "In our tests on oxides, the gap in r²SCAN with a U missed measured ones by 0.5 eV on average, and was about as often too wide as too narrow."], "caution": "Some of these results are doubtful; see the notes after them.", "values": {"mean_charges_e": {"Cu": 1.33, "Sc": 2.13, "Np": 2.98, "O": -1.07}, "charges_of_unlike_sites_e": {"O1": -1.16, "O2": -1.09, "O3": -1.08, "O4": -0.95}, "mean_basin_volumes_Å3": {"Cu": 9.3, "Sc": 8.7, "Np": 13.1, "O": 13.4}}, "structure": {"cell": {"a": 6.999, "b": 6.469, "c": 6.538, "beta": 97.32}, "sites": [["Cu", "2a", 0, 0, 0], ["Sc", "4i", 0.466, 0, 0.2271], ["Np", "2c", 0, 0, 0.5], ["O", "4g", 0, 0.2909, 0], ["O", "4h", 0, 0.3051, 0.5], ["O", "4i", 0.1724, 0, 0.2362], ["O", "4i", 0.2139, 0, 0.6988]], "relaxed_in": "r²SCAN+U (U = 3 eV on Cu)", "starting_structure": "a calculated one from the Alexandria database"}, "ground_state": {"method": "r²SCAN+U", "program": "our DFT code", "energy_above_hull_meV_per_atom": 119, "magnetic_order": "none"}, "run_times": {"this_property": ["Our DFT code, r²SCAN+U single point with Bader charges (12 atoms, 252 k-points): 45 s on 4 vCPUs (Intel Xeon)."]}}